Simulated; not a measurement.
{"formula": "NbMo5", "space_group": "C2/m", "property": "relaxed structure and formation energy", "method": {"name": "r²SCAN", "program": "dft", "known_error": "On alloys and other crystals with few anions or none in our tests, it missed measured formation enthalpies by 0.05 eV per atom and volumes by 1.5% on average. Its competing phases and elements may have used any of our builds. Put on one zero, their energies agreed within 0.13 meV per atom in nine of ten, but about one magnetic run in fifty ended in another state."}, "notes": ["A learned potential took the relaxation's first steps, and DFT finished it. No distortion of lower symmetry was looked for, except any that an order of spins or orbitals brings, so the crystal may be unstable against one.", "The hull is built from a list of measured and predicted phases of these elements, in the same method. Most of those were relaxed by a learned potential and then loosely by DFT, which in a few left the potential's cell as it was.", "In our tests the cohesive energies of 22 transition metals missed by 0.4 eV per atom on average, and a compound carries its elements' errors in proportion.", "The states at the Fermi level are averaged over about 0.1 eV.", "A label such as Mo1 counts that element's sites, in the structure's order.", "The formation energy is relative to bcc Nb and bcc Mo."], "structure": {"cell": {"a": 9.522, "b": 4.492, "c": 5.487, "beta": 125.23}, "sites": [["Nb", "2a", 0, 0, 0], ["Mo", "2c", 0, 0, 0.5], ["Mo", "4i", 0.3315, 0, 0.9995], ["Mo", "4i", 0.3351, 0, 0.503]], "relaxed_in": "r²SCAN", "before_relaxation": {"source": "a calculated one from the Alexandria database", "space_group": "C2/m", "cell": {"a": 9.542, "b": 4.514, "c": 5.512, "beta": 125.16}, "sites": [["Nb", "2a", 0, 0, 0], ["Mo", "2c", 0, 0, 0.5], ["Mo", "4i", 0.3317, 0, 0.9998], ["Mo", "4i", 0.335, 0, 0.503]]}}, "values": {"formation_energy_eV_per_atom": -0.059, "energy_above_hull_meV_per_atom": 2, "cohesive_energy_eV_per_atom": 5.82, "band_gap_eV": 0.0, "states_at_fermi_level_per_eV_per_atom": 0.5, "unenhanced_sommerfeld_coefficient_mJ_per_K2_per_mol_of_atoms": 1.18, "density_g_per_cm3": 9.92, "volume_Å3_per_atom": 15.97, "magnetic_order": "none", "dimensions_of_bonding": 3, "is_polar": false, "nearest_neighbours_Å": {"Mo–Mo": 2.73, "Nb–Mo": 2.74}, "neighbours": {"Nb": "14 Mo (2 at 2.74, 6 at 2.76 and 6 at 3.16 Å)", "Mo1": "12 Mo (6 at 2.74 to 2.75 and 6 at 3.17 to 3.18 Å) and 2 Nb at 2.74 Å", "Mo2": "11 Mo (6 at 2.73 to 2.74 and 5 at 3.17 to 3.21 Å) and 3 Nb (2 at 2.76 and 1 at 3.16 Å)", "Mo3": "11 Mo (7 at 2.74 to 2.76 and 4 at 3.16 to 3.18 Å) and 3 Nb (1 at 2.76 and 2 at 3.16 Å)"}, "lowest_mixture_of_other_formulas": [{"formula": "NbMo7", "space_group": "P4/mmm", "share_of_atoms": 0.667, "formation_energy_eV_per_atom": -0.048, "structure_is_from": "OQMD"}, {"formula": "NbMo3", "space_group": "Fm-3m", "share_of_atoms": 0.333, "formation_energy_eV_per_atom": -0.089, "structure_is_from": "OQMD"}], "energy_above_that_mixture_meV_per_atom": 2}, "notes_on_the_results": {"notes": ["Another structure of this formula, one from Alexandria in space group Cmmm, lies 2 meV per atom below the crystal, which counts as a tie, and has nearly the same volume.", "No lower state came from starting with parallel spins."]}, "run_times": {"relaxation_and_ground_state": ["The learned potential PET-MAD, first guess at the structure, which DFT may not use (6 atoms): 12 s on 4 vCPUs (AMD EPYC).", "r²SCAN single point, 5 runs (6 atoms): from 9 s (96 k-points, spin-polarised) to 19 s (972 k-points) on 4 vCPUs (AMD EPYC), summing to 66 s.", "r²SCAN relaxation, 2 runs (6 atoms): 8 s (400 k-points, 6 steps) and 14 s (972 k-points, 5 steps) on 16 vCPUs (AMD EPYC).", "r²SCAN single point with band energies (6 atoms, 480 k-points, bands at 614 k-points): 9 s on 16 vCPUs (AMD EPYC).", "Together these used 13 vCPU-minutes."]}}